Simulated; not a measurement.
{"material": "amorphous C₆₇H₃₃ at 2.518 g/cm³", "nominal_atomic_percent": {"C": 67.0, "H": 33.0}, "how_its_cells_were_made": "Learned potentials (NEPs) cooled 6 melts of about 129 atoms (starting temperature 4000 K) at 8.8 to 35 K/ps, at the stated density. Of several coolings of each, the amorphous one of lowest energy was annealed by the learned potential PET-MAD. The amorphous ones were 6 from NEP89. VASP, in r²SCAN+rVV10 without spin, then relaxed each glass's atoms at 0 K. Springs hindered gas molecules from forming while it was hot. The density is an input. So fast a quench leaves far more dangling bonds than a real film has, and the composition may really crystallise or unmix.", "cell": "Number 2 of 6. One cell's values scatter about the glass's.", "atoms_in_the_cell": {"C": 88, "H": 44}, "structure": {"method": "A learned potential's quench, last relaxed in r²SCAN+rVV10 by our DFT code.", "cubic_cell_side_angstrom": 8.989, "positions_angstrom": {"C": [[4.61, 3.58, 1.96], [7.2, 3.15, 5.39], [2.26, 6.25, 8.98], [3.92, 2.28, 1.81], [0.46, 8.49, 4.98], [7.87, 4.24, 6.21], [0.43, 4.25, 6.16], [2.67, 3.0, 6.21], [1.92, 2.46, 8.86], [3.07, 1.08, 4.37], [5.68, 3.04, 5.53], [2.15, 3.86, 2.97], [4.75, 3.81, 3.47], [1.37, 6.25, 2.87], [1.13, 2.89, 6.44], [2.69, 7.8, 5.59], [5.74, 2.45, 0.16], [7.42, 5.51, 1.79], [4.26, 1.91, 0.33], [8.42, 1.5, 0.56], [4.0, 7.28, 5.13], [7.33, 8.61, 8.81], [7.88, 7.85, 2.61], [7.2, 0.75, 4.75], [7.38, 0.05, 7.47], [7.28, 7.31, 0.14], [2.56, 7.24, 2.81], [0.89, 3.69, 3.79], [0.69, 6.07, 4.3], [4.1, 5.77, 5.15], [4.38, 0.38, 0.27], [3.95, 4.57, 0.96], [2.92, 7.95, 1.5], [7.23, 0.16, 2.3], [7.2, 5.28, 3.25], [3.69, 2.74, 7.09], [1.02, 4.71, 4.88], [5.54, 0.44, 4.89], [0.82, 2.19, 4.06], [4.68, 6.62, 8.89], [4.55, 1.12, 2.51], [1.97, 5.07, 2.21], [7.51, 1.53, 7.25], [7.93, 8.44, 5.06], [1.56, 2.35, 1.2], [0.69, 5.0, 7.45], [3.38, 7.27, 0.13], [8.65, 1.73, 8.18], [8.1, 6.06, 4.31], [7.48, 6.72, 6.76], [7.25, 6.95, 1.57], [2.5, 2.48, 2.31], [7.83, 1.81, 5.75], [0.46, 1.85, 5.52], [5.0, 5.64, 0.94], [0.77, 2.66, 7.91], [5.14, 7.97, 4.75], [8.98, 3.95, 8.3], [1.17, 7.2, 5.26], [3.55, 8.55, 8.29], [8.94, 1.58, 2.98], [4.56, 1.29, 4.02], [6.35, 4.88, 0.84], [4.84, 5.14, 4.02], [6.09, 7.18, 4.11], [6.37, 2.69, 7.76], [7.52, 7.44, 4.03], [0.13, 2.26, 1.62], [2.61, 5.22, 1.06], [7.48, 5.64, 5.72], [7.44, 3.95, 7.69], [7.51, 1.23, 3.31], [6.91, 5.06, 8.46], [1.09, 0.53, 5.85], [5.2, 2.88, 6.78], [3.26, 2.4, 8.4], [1.58, 8.41, 0.96], [7.55, 8.05, 6.46], [7.22, 6.34, 8.11], [5.98, 3.48, 1.25], [4.94, 2.76, 4.3], [2.19, 1.72, 3.6], [2.58, 0.35, 5.57], [2.12, 5.42, 7.72], [4.14, 8.86, 1.7], [1.08, 7.2, 0.16], [7.62, 0.49, 0.91], [5.9, 5.89, 3.67]], "H": [[4.65, 6.14, 7.9], [5.57, 1.26, 2.2], [4.91, 6.12, 1.9], [3.43, 6.72, 3.18], [4.88, 8.1, 1.95], [2.05, 4.73, 5.13], [6.74, 3.09, 1.9], [4.06, 4.08, 8.97], [8.41, 5.15, 1.5], [0.91, 0.28, 6.9], [3.12, 5.39, 5.27], [2.97, 3.28, 5.22], [0.93, 8.7, 1.75], [0.61, 6.6, 2.21], [6.28, 1.61, 0.53], [6.2, 7.09, 1.82], [6.86, 2.07, 3.13], [0.04, 4.14, 0.36], [2.65, 0.06, 7.98], [2.8, 4.59, 7.76], [0.22, 6.71, 0.57], [2.44, 5.99, 6.87], [2.94, 3.99, 3.71], [0.03, 3.97, 3.2], [7.13, 4.22, 3.4], [6.2, 8.86, 2.34], [5.31, 0.71, 5.92], [7.45, 3.28, 4.36], [1.63, 0.29, 0.33], [3.18, 0.69, 6.4], [4.6, 5.48, 6.09], [8.93, 7.93, 2.52], [5.4, 0.18, 8.97], [0.12, 5.9, 7.49], [0.84, 6.88, 6.24], [4.16, 8.35, 7.41], [5.42, 7.38, 8.78], [2.67, 7.61, 6.66], [0.74, 8.74, 3.97], [0.79, 7.54, 8.16], [8.68, 3.26, 1.68], [0.41, 0.63, 2.8], [2.39, 8.09, 3.45], [6.42, 5.5, 5.55]]}}, "density": {"method": "It's an input.", "g_per_cm3": 2.52}, "pressure": {"method": "The static pressure at that density, in r²SCAN+rVV10 by our DFT code.", "known_error": "It was within 1.5 GPa of VASP's in 19 films. It depends on the quench, and isn't a prediction of a deposited film's stress.", "caution": "Some of these results are doubtful; see the notes after them.", "gpa": 16.0, "notes_on_the_results": {"caution": ["At this density the quenched network is strongly compressed, so the values below aren't those of a film that is free of stress."]}}, "thermal_conductivity": {"method": "Calculated by the harmonic theory of Allen and Feldman, in r²SCAN+rVV10 without spin, by our plane-wave PAW DFT code. That relaxed the cell's atoms again at its volume, to 0.003 eV/Å, and found its force constants by perturbation theory, at 500 eV and the k-point (¼, ¼, ¼). They were interpolated to 4×4×4 wavevectors. The long-ranged forces of the Born charges are left out in this cell, where the filled and empty levels at that k-point, which may be a defect's, lie within 0.5 eV, and the levels there are smeared by 0.05 eV. A mode's diffusivity sums its couplings to the others by the heat flux, and we gave that sum's delta function a Gaussian's standard deviation of 2.8 meV, which is four spacings of the lower half of the modes. The modes have Bose–Einstein statistics, and the structure is frozen at every temperature. Anharmonicity, the long free paths of sound waves, any electrons' heat and a film's interfaces are left out.", "known_error": "It failed its check, and can read far too low. For 17 films of silicon nitride, silicon and carbon at room temperature, it gave a median 0.7 of the measured value, and 0.4 to 1.0 for eight in ten. It told them apart no better than one constant does. Hydrogenated silicon came out at a third of the measured value, and a bulk diamond-like carbon at under a tenth. Three carbon films read 0.8 to 1.5 at room temperature, and 0.4 to 0.9 at 100 K.", "cautions": ["Some of these results are doubtful; see the notes after them."], "at_300_k_w_per_m_k": 1.74, "along_x_y_and_z_at_300_k_w_per_m_k": [1.57, 1.88, 1.76], "by_temperature_w_per_m_k": {"100 K": 0.427, "150 K": 0.776, "200 K": 1.13, "250 K": 1.45, "300 K": 1.74, "400 K": 2.18, "500 K": 2.49, "600 K": 2.7}, "notes_on_the_results": {"cautions": ["In this cell, halving or doubling the Gaussian changes the value at 300 K by 13%.", "In this cell, halving or doubling the Gaussian changes the value at 100 K by 40%."]}}, "run_times": ["r²SCAN+rVV10 relaxation, perturbation theory and Allen–Feldman sums in our DFT code (132 atoms): 418 s on 16 vCPUs (AMD EPYC)."]}